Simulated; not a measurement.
{"formula": "ICl2", "space_group": "P1", "property": "electric field gradients and quadrupole couplings", "method": {"name": "r²SCAN+rVV10", "program": "dft", "known_error": "In our tests on 74 crystals, 83 quadrupole couplings of various elements lay typically 10% from the measured ones, and within 25% four times in five, though small ones can be far off."}, "notes": ["The gradients are for atoms at rest. Vzz is the tensor's principal value of largest size. A coupling is the size of eQVzz/h, for the isotope's tabulated quadrupole moment Q (Stone, IAEA, INDC(NDS)-0833, 2021). A site's number counts its element's sites in the structure's order.", "Spin–orbit coupling is left out, which can move the gradients at and beside I. In our tests it moved some heavy elements' by next to nothing, and Bi's in Bi₂Se₃ by over half.", "The remaining notes are on the crystal's structure and ground state.", "The gap of a halide in r²SCAN+rVV10 is typically 25 to 35% too narrow, by our tests.", "With spin–orbit coupling a gap in r²SCAN+rVV10 is usually too narrow, so it needn't be nearer the real one than the gap without."], "caution": "Some of these results are doubtful; see the notes after them.", "structure": {"cell": {"a": 4.178, "b": 6.884, "c": 7.562, "alpha": 83.87, "beta": 91.15, "gamma": 71.62}, "sites": [["I", "1a", 0, 0, 0], ["I", "1a", 0.1638, 0.7002, 0.5247], ["Cl", "1a", 0.0838, 0.2558, 0.7811], ["Cl", "1a", 0.4221, 0.7029, 0.8341], ["Cl", "1a", 0.6464, 0.2378, 0.1796], ["Cl", "1a", 0.9172, 0.6791, 0.2193]], "relaxed_in": "r²SCAN+rVV10", "starting_structure": "a calculated one from the Open Quantum Materials Database"}, "values": {"sites": {"I1": {"Vzz_1e21_V_per_m2": -169, "asymmetry": 0.06, "isotope": "127I", "quadrupole_coupling_size_MHz": 2810, "highest_NQR_line_MHz": 842}, "I2": {"Vzz_1e21_V_per_m2": 185, "asymmetry": 0.05, "isotope": "127I", "quadrupole_coupling_size_MHz": 3085, "highest_NQR_line_MHz": 925}, "Cl1": {"Vzz_1e21_V_per_m2": 33.7, "asymmetry": 0.14, "Vzz_axis": "towards a neighbouring I", "isotope": "35Cl", "quadrupole_coupling_size_MHz": 66.5, "highest_NQR_line_MHz": 33.3}, "Cl2": {"Vzz_1e21_V_per_m2": -18.2, "asymmetry": 0.83, "Vzz_axis": "at 90° to its shortest bond (to I)", "isotope": "35Cl", "quadrupole_coupling_size_MHz": 36.0, "highest_NQR_line_MHz": 19.9}, "Cl3": {"Vzz_1e21_V_per_m2": 32.4, "asymmetry": 0.16, "Vzz_axis": "towards a neighbouring I", "isotope": "35Cl", "quadrupole_coupling_size_MHz": 64.1, "highest_NQR_line_MHz": 32.2}, "Cl4": {"Vzz_1e21_V_per_m2": -18.1, "asymmetry": 0.85, "Vzz_axis": "at 89° to its shortest bond (to I)", "isotope": "35Cl", "quadrupole_coupling_size_MHz": 35.8, "highest_NQR_line_MHz": 19.9}}}, "ground_state": {"method": "r²SCAN+rVV10", "program": "dft", "energy_above_hull_meV_per_atom": 22, "magnetic_order": "none"}, "notes_on_the_results": {"notes": ["By Löwdin's projections, Cl1's p orbital along the axis of Vzz holds 1.38 electrons, and the two across it 1.96 each on average; Cl2's p orbital along the axis of Vzz holds 1.98 electrons, and the two across it 1.66 each on average; Cl3's p orbital along the axis of Vzz holds 1.39 electrons, and the two across it 1.96 each on average. These counts move charge from anions to cations, so they compare only between sites with like neighbours, and to about 0.03 electron. In our tests such counts followed large changes of a gradient, but not always those of about 10%.", "Where the asymmetry is near 1, Vzz's sign and axis say little.", "The remaining notes are on the crystal's structure and ground state.", "The crystal's relaxation moved far from the starting structure.", "Learned potentials relaxed some other structures of this formula and put them higher, and DFT didn't calculate them, so one may still be lower."]}, "run_times": {"this_property": ["r²SCAN+rVV10 single point with electric field gradients (6 atoms, 210 k-points): 10 s on 16 vCPUs (AMD EPYC).", "r²SCAN+rVV10 single point (6 atoms, 210 k-points): 9 s on 16 vCPUs (AMD EPYC).", "Together these used 5.1 vCPU-minutes."]}}